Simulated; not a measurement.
{"material": "amorphous SiO₂/largely crystalline HfO₂ with an oxide layer of 75% Sc and 25% Sm", "family": "dipole layers between amorphous silica and largely crystalline hafnia", "design": {"dopant": "Sm", "codopant": "Sc", "share": 75}, "added_cations_1e14_per_cm2": {"Sc": 5.44, "Sm": 1.81}, "method": "Learned potentials made this structure. NEP89 quenched the two films, and PET-MAD relaxed them, and then, with every mass set to 25 u, melted the middle of the stack at 5000 K, held it at 3200 K for 4.5 ps, cooled it to 1400 K in 9 ps and then to 100 K, and relaxed it. r²SCAN in our DFT code at 500 eV (PAW, Γ point, dipole correction) then relaxed it for up to 12 steps, towards 0.12 eV/Å. Atoms tagged 0 stayed where the potentials put them, and those tagged 2 moved as one body. The undoped stacks' and crystalline oxides' values were calculated beforehand in our DFT code, with the same PAW files. A threshold shift is the vacuum step of a blank, which is the same stack with a layer of HfO₂, less this stack's. The learned potential is poor for open 4f shells, so it melted Y in place of Sm, and only the DFT relaxation tells the two apart. There Sm is trivalent, with its 4f electrons held in the core, so their levels are left out of the gap.", "check_against_measurements": "This method missed its check: for six elements, differences between mean shifts were 0.32 V off, where 0.25 was allowed and predicting no change gives 0.44. That supports a large change's direction, and not its size. The other quantities are unchecked. Measured with Sc alone, in other stacks: −0.05 V for a whole film of its oxide, with fixed charge taken out (Adachi et al., ECS Transactions 11(4), 157, 2007). No measured shift was compared for Sm.", "limits": "There is no silicon channel, gate metal or fixed charge, and the layer was put at the interface by hand. The potentials have no explicit long-range electrostatics. PET-MAD's energies favour large dipoles more than r²SCAN's do, so it probably exaggerates differences between layers. The slab's free faces can set its gap. The melt's height is fixed by an assumed volume for each oxide, which the added thickness mostly repeats.", "note": "This is one small glass. Its step scatters from glass to glass by 0.6 to 1.2 V, depending on the layer, so only the mean of many is a prediction. A state's shares are as our DFT code divides it among the atoms, and another division would give other shares.", "caution": "Some of these results are doubtful; see the notes after them.", "zero_of_the_shifts": "The blank only adds HfO₂ to HfO₂, which should shift nothing, yet its vacuum step lies 0.26 ± 0.05 V from that of the stack with no layer, for an unknown cause. So the zero of these shifts is unsure by about that much, and those from the blank were mostly more negative than the measured ones. This layer's mean shift is negative from the blank and positive from the stack with no layer, so the calculation doesn't show which way it moves a threshold.", "threshold_shift_of_all_cells_V": {"mean": -0.193, "standard_error": 0.064, "cells": 128, "mean_from_the_stack_with_no_layer": 0.072}, "r2SCAN": {"vacuum_step_hafnia_less_silica_eV": -1.307, "slab_gap_eV": 4.165, "highest_filled_state_shares": {"Si": 0.0, "O": 0.95, "Hf": 0.05, "Sc": 0.0, "Sm": 0.0}, "lowest_empty_state_shares": {"Si": 0.0, "O": 0.24, "Hf": 0.07, "Sc": 0.69, "Sm": 0.0}, "threshold_shift_V": -0.668, "largest_force_left_eV_per_angstrom": 0.107, "dopants": {"Sc": {"effective_coordination_number": 4.94, "oxygen_bond_angstrom": 2.084, "share_of_its_oxygens_on_Si": 0.32, "share_of_its_oxygens_on_Hf": 0.68}, "Sm": {"effective_coordination_number": 5.1, "oxygen_bond_angstrom": 2.272, "share_of_its_oxygens_on_Si": 0.64, "share_of_its_oxygens_on_Hf": 0.36}}, "Si_O_Si_bridges": 43, "oxygens_on_one_Si": 10, "O_O_bonds": 0}, "structure_from_the_learned_potentials": {"cell_angstrom": [10.5, 10.5, 29.0], "elements": "Si Si O O O Si O Si Si O O Si O O Si O O O O O O Si O O Si Si Si Si O O O Si O O O O Si O Si O O O O O Si O O O Si O O Si O Si O O Si O O O Si O Si O O O O O Si O Si O O O O Hf O Hf O Hf O O Hf O Hf Hf O O Hf O O O Hf O Hf O Hf O O O Hf O Hf O Hf Hf O Hf O O O O O O O O O O O O Hf O O O O Hf Hf O O Hf O O O Hf Hf Hf O Hf O O Hf O O O O Sc Sm O Sc O O O Sc O O O O Sc Sc Sc O O O Sm", "tags": "01101100010001111011011010111101100111011111110010010011101000001100010021211111222212222112121221111122111221211121212122121212122221222111221111111111111111111111", "positions_angstrom": [[5.265, 9.789, 6.313], [7.505, 5.861, 9.381], [1.422, 5.344, 13.319], [4.364, 3.748, 6.718], [8.578, 5.329, 10.471], [1.345, 4.004, 14.23], [2.082, 4.79, 7.369], [4.171, 7.804, 8.327], [0.012, 1.104, 7.04], [3.861, 9.771, 11.862], [4.382, 6.175, 8.046], [0.307, 8.926, 6.049], [2.952, 1.602, 7.523], [1.685, 0.928, 15.399], [7.948, 8.259, 10.981], [8.976, 1.409, 12.325], [7.926, 3.5, 13.48], [5.263, 8.869, 7.691], [10.044, 3.604, 11.532], [0.751, 5.831, 10.836], [6.665, 4.502, 8.839], [3.983, 8.122, 11.507], [1.804, 2.928, 9.264], [0.81, 10.486, 6.152], [2.47, 1.315, 14.058], [8.231, 9.89, 6.286], [1.994, 5.794, 11.86], [8.661, 7.998, 14.053], [3.055, 4.644, 11.456], [3.916, 0.614, 14.317], [0.596, 0.721, 8.538], [7.544, 0.966, 11.638], [10.445, 3.194, 14.027], [3.448, 6.298, 5.677], [4.139, 8.991, 5.387], [5.207, 7.825, 12.471], [3.05, 0.646, 11.53], [7.253, 2.035, 10.396], [2.056, 1.378, 8.856], [2.66, 7.266, 11.927], [9.197, 8.302, 9.906], [1.864, 0.736, 12.649], [6.9, 7.19, 10.21], [2.515, 2.934, 13.955], [10.083, 4.78, 10.421], [3.847, 2.039, 11.654], [1.498, 8.148, 5.258], [10.365, 4.466, 8.845], [9.301, 2.956, 12.839], [6.758, 9.815, 5.627], [2.825, 8.132, 7.468], [6.243, 3.162, 9.721], [8.307, 6.558, 8.138], [2.994, 7.885, 5.86], [4.081, 8.033, 9.901], [2.657, 0.442, 9.993], [4.23, 3.624, 11.908], [8.932, 0.849, 6.677], [8.336, 7.702, 12.453], [9.318, 9.075, 5.359], [3.603, 5.219, 6.938], [0.397, 2.699, 6.93], [4.455, 2.186, 7.325], [5.073, 0.924, 6.488], [5.459, 3.881, 10.91], [4.796, 3.896, 13.377], [5.297, 2.321, 8.724], [10.45, 8.149, 7.467], [1.056, 3.74, 8.038], [5.494, 6.655, 16.073], [9.045, 8.014, 8.296], [8.076, 9.159, 7.718], [2.052, 5.608, 23.683], [1.999, 6.911, 19.748], [9.047, 5.608, 23.679], [8.969, 8.468, 18.334], [7.068, 4.249, 18.155], [3.838, 5.689, 19.572], [9.013, 6.954, 19.796], [7.24, 0.539, 19.612], [9.04, 2.798, 23.739], [2.046, 0.357, 23.689], [0.298, 1.649, 23.317], [0.302, 0.396, 21.733], [9.063, 3.178, 18.308], [9.054, 9.487, 22.219], [9.052, 0.359, 23.69], [0.297, 3.122, 21.93], [3.799, 6.897, 23.315], [8.96, 9.608, 16.641], [3.933, 9.467, 18.221], [5.549, 8.047, 23.742], [7.183, 5.738, 19.59], [5.545, 0.357, 23.675], [2.101, 8.408, 18.358], [7.307, 0.39, 21.733], [2.05, 4.235, 22.211], [9.034, 4.433, 19.971], [2.145, 4.369, 20.019], [2.116, 1.7, 19.798], [5.707, 2.71, 17.491], [7.48, 6.953, 17.748], [9.044, 4.233, 22.213], [7.285, 5.644, 21.733], [0.236, 5.884, 19.628], [3.91, 0.485, 19.623], [8.996, 9.702, 19.983], [5.542, 4.237, 22.215], [2.052, 2.8, 23.74], [3.571, 6.843, 17.729], [2.049, 8.05, 23.741], [10.182, 8.49, 14.209], [2.115, 9.692, 20.05], [5.557, 9.893, 20.217], [7.304, 8.368, 21.93], [7.598, 1.676, 17.764], [5.544, 5.605, 23.694], [0.395, 9.611, 18.22], [3.787, 0.388, 21.728], [0.43, 4.52, 18.13], [5.55, 9.479, 22.212], [5.542, 2.798, 23.74], [0.135, 7.127, 17.728], [3.8, 8.364, 21.922], [6.99, 9.488, 18.171], [3.794, 1.648, 23.309], [2.062, 3.082, 18.387], [3.796, 3.112, 21.914], [5.492, 4.588, 20.162], [7.298, 6.897, 23.317], [0.302, 8.368, 21.92], [0.304, 5.645, 21.728], [7.292, 3.118, 21.92], [0.289, 0.612, 19.607], [0.302, 6.901, 23.311], [2.051, 9.486, 22.214], [3.803, 5.641, 21.731], [5.464, 7.99, 17.596], [8.966, 4.351, 16.514], [2.272, 8.933, 16.364], [7.295, 1.651, 23.311], [9.054, 8.047, 23.742], [3.84, 4.252, 17.938], [5.559, 1.76, 19.359], [3.628, 1.649, 17.628], [3.595, 10.492, 16.302], [5.558, 9.63, 13.6], [5.346, 9.414, 15.988], [7.192, 10.382, 16.287], [6.416, 1.1, 12.822], [1.636, 4.663, 15.713], [8.579, 6.641, 15.038], [4.013, 5.36, 16.216], [0.31, 1.998, 18.003], [6.026, 1.552, 15.829], [5.666, 4.106, 15.912], [9.038, 1.714, 19.831], [7.263, 5.531, 16.198], [6.199, 2.793, 14.143], [10.389, 5.64, 16.323], [7.457, 9.855, 11.2], [5.509, 6.989, 19.427], [7.546, 9.166, 14.47], [0.38, 9.745, 15.729]]}, "structure_after_r2SCAN": {"cell_angstrom": [10.5, 10.5, 29.0], "elements": "Si Si O O O Si O Si Si O O Si O O Si O O O O O O Si O O Si Si Si Si O O O Si O O O O Si O Si O O O O O Si O O O Si O O Si O Si O O Si O O O Si O Si O O O O O Si O Si O O O O Hf O Hf O Hf O O Hf O Hf Hf O O Hf O O O Hf O Hf O Hf O O O Hf O Hf O Hf Hf O Hf O O O O O O O O O O O O Hf O O O O Hf Hf O O Hf O O O Hf Hf Hf O Hf O O Hf O O O O Sc Sm O Sc O O O Sc O O O O Sc Sc Sc O O O Sm", "tags": "01101100010001111011011010111101100111011111110010010011101000001100010021211111222212222112121221111122111221211121212122121212122221222111221111111111111111111111", "positions_angstrom": [[5.265, 9.789, 6.313], [7.5, 5.857, 9.372], [1.404, 5.297, 13.297], [4.364, 3.748, 6.718], [8.568, 5.327, 10.467], [1.373, 3.942, 14.18], [2.082, 4.79, 7.369], [4.171, 7.804, 8.327], [0.012, 1.104, 7.04], [3.854, 9.719, 11.83], [4.382, 6.175, 8.046], [0.307, 8.926, 6.049], [2.952, 1.602, 7.523], [1.797, 0.957, 15.419], [7.934, 8.238, 10.956], [8.998, 1.369, 12.289], [7.947, 3.446, 13.475], [5.263, 8.869, 7.691], [10.034, 3.576, 11.505], [0.729, 5.817, 10.833], [6.665, 4.502, 8.839], [3.951, 8.074, 11.495], [1.803, 2.927, 9.264], [0.81, 10.486, 6.152], [2.538, 1.293, 14.041], [8.231, 9.89, 6.286], [1.977, 5.76, 11.846], [8.719, 7.896, 13.997], [3.046, 4.613, 11.441], [3.987, 0.603, 14.272], [0.596, 0.721, 8.538], [7.559, 0.961, 11.594], [10.475, 3.125, 13.988], [3.448, 6.298, 5.677], [4.139, 8.991, 5.387], [5.163, 7.712, 12.446], [3.058, 0.608, 11.522], [7.284, 2.031, 10.353], [2.056, 1.378, 8.856], [2.62, 7.239, 11.919], [9.195, 8.299, 9.904], [1.888, 0.68, 12.663], [6.883, 7.187, 10.179], [2.549, 2.901, 13.866], [10.068, 4.768, 10.414], [3.858, 2.003, 11.642], [1.498, 8.148, 5.258], [10.365, 4.466, 8.845], [9.313, 2.916, 12.813], [6.758, 9.815, 5.627], [2.825, 8.132, 7.468], [6.252, 3.158, 9.709], [8.307, 6.558, 8.138], [2.994, 7.885, 5.86], [4.057, 8.008, 9.893], [2.651, 0.436, 9.988], [4.228, 3.595, 11.899], [8.932, 0.849, 6.677], [8.298, 7.643, 12.414], [9.318, 9.075, 5.359], [3.603, 5.219, 6.938], [0.397, 2.699, 6.93], [4.455, 2.186, 7.325], [5.073, 0.924, 6.488], [5.46, 3.854, 10.903], [4.802, 3.88, 13.361], [5.297, 2.321, 8.724], [10.45, 8.149, 7.467], [1.056, 3.74, 8.038], [5.538, 6.557, 16.003], [9.045, 8.014, 8.296], [8.076, 9.159, 7.718], [2.089, 5.477, 23.61], [2.038, 6.79, 19.671], [9.084, 5.477, 23.606], [9.008, 8.339, 18.277], [7.105, 4.133, 18.095], [3.873, 5.563, 19.494], [9.052, 6.832, 19.75], [7.284, 0.413, 19.55], [9.078, 2.667, 23.666], [2.083, 0.226, 23.616], [0.335, 1.518, 23.244], [0.339, 0.265, 21.66], [9.099, 3.051, 18.247], [9.091, 9.356, 22.146], [9.089, 0.228, 23.618], [0.335, 2.991, 21.858], [3.836, 6.766, 23.242], [9.006, 9.522, 16.63], [3.985, 9.361, 18.156], [5.586, 7.916, 23.669], [7.218, 5.619, 19.522], [5.582, 0.226, 23.602], [2.152, 8.297, 18.289], [7.344, 0.259, 21.66], [2.087, 4.104, 22.139], [9.074, 4.309, 19.898], [2.179, 4.241, 19.944], [2.148, 1.575, 19.725], [5.744, 2.613, 17.452], [7.518, 6.832, 17.691], [9.082, 4.102, 22.14], [7.322, 5.513, 21.66], [0.275, 5.762, 19.558], [3.959, 0.37, 19.564], [9.038, 9.58, 19.918], [5.579, 4.106, 22.143], [2.089, 2.669, 23.667], [3.605, 6.735, 17.646], [2.086, 7.919, 23.668], [10.263, 8.319, 14.084], [2.172, 9.567, 19.98], [5.596, 9.768, 20.146], [7.341, 8.237, 21.857], [7.639, 1.558, 17.71], [5.582, 5.474, 23.621], [0.447, 9.48, 18.165], [3.824, 0.257, 21.655], [0.468, 4.397, 18.055], [5.587, 9.348, 22.139], [5.579, 2.667, 23.667], [0.16, 7.001, 17.668], [3.837, 8.233, 21.849], [7.026, 9.359, 18.116], [3.831, 1.517, 23.236], [2.096, 2.956, 18.318], [3.833, 2.981, 21.841], [5.524, 4.462, 20.085], [7.336, 6.766, 23.244], [0.339, 8.237, 21.847], [0.341, 5.514, 21.655], [7.329, 2.987, 21.848], [0.326, 0.487, 19.538], [0.339, 6.77, 23.238], [2.088, 9.355, 22.141], [3.841, 5.51, 21.658], [5.503, 7.882, 17.537], [8.995, 4.243, 16.455], [2.342, 8.87, 16.296], [7.332, 1.52, 23.238], [9.091, 7.916, 23.67], [3.874, 4.142, 17.86], [5.615, 1.638, 19.308], [3.695, 1.547, 17.594], [3.667, 10.42, 16.259], [5.649, 9.559, 13.541], [5.406, 9.319, 15.943], [7.243, 10.297, 16.262], [6.431, 1.119, 12.759], [1.691, 4.571, 15.666], [8.603, 6.549, 14.978], [4.058, 5.26, 16.136], [0.341, 1.871, 17.937], [6.072, 1.467, 15.78], [5.702, 4.012, 15.865], [9.079, 1.595, 19.776], [7.3, 5.428, 16.129], [6.2, 2.738, 14.118], [10.428, 5.517, 16.277], [7.437, 9.832, 11.202], [5.538, 6.857, 19.353], [7.679, 9.115, 14.449], [0.421, 9.699, 15.604]]}, "notes_on_the_results": {"known_limit": "Where our DFT code holds a lanthanide's 4f shell in the core, it uses pslibrary's PAW files with an added f projector. That projector was set by agreement with VASP, so a repeat in VASP isn't wholly independent. "}, "run_times": ["melt and quench of 2 cells with the learned potential PET-MAD, 64 runs (164 atoms): 2,531 to 5,647 s each on 4 vCPUs (AMD EPYC, Intel Xeon).", "r²SCAN relaxation in our DFT code, 128 runs (164 atoms): 131 to 772 s each on 16 vCPUs (AMD EPYC, Intel Xeon).", "HSE06 single point in our DFT code, 4 runs (164 atoms): 539 to 1,003 s each on 16 vCPUs (AMD EPYC, Intel Xeon)."]}